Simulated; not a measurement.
{"formula": "Zn2GeSiP4", "space_group": "I-4", "property": "Bader charges", "method": {"name": "r²SCAN, with Bader's analysis of the density", "program": "our DFT code", "known_error": "In our tests on over 100 crystals, our DFT code's and VASP's mean charges of an element differed by 0.01 e in the median, and by about 0.3 e at most, in perchlorates, where our DFT code's match a calculation with all the electrons."}, "notes": ["A Bader charge is not an oxidation state: in a salt it's usually smaller, and in an alloy it also counts how the atoms share the space.", "Our own script averages the atoms' charges, and gives any maximum of the density on a bond between two like atoms of a non-metal or metalloid to those atoms.", "The remaining notes are on the crystal's structure and ground state.", "The gap in r²SCAN is typically 20 to 30% too narrow, by our tests."], "values": {"mean_charges_e": {"Zn": 0.66, "Ge": 0.78, "Si": 2.12, "P": -1.06}, "mean_basin_volumes_Å3": {"Zn": 14.3, "Ge": 16.4, "Si": 8.8, "P": 25.3}}, "structure": {"cell": {"a": 5.412, "c": 10.595}, "sites": [["Zn", "2a", 0, 0, 0], ["Zn", "2c", 0, 0.5, 0.25], ["Ge", "2b", 0, 0, 0.5], ["Si", "2d", 0, 0.5, 0.75], ["P", "8g", 0.2395, 0.2562, 0.6277]], "relaxed_in": "r²SCAN", "starting_structure": "a calculated one from the Open Quantum Materials Database"}, "ground_state": {"method": "r²SCAN", "program": "our DFT code", "energy_above_hull_meV_per_atom": 0, "magnetic_order": "none"}, "run_times": {"this_property": ["Our DFT code, r²SCAN single point with Bader charges (8 atoms, 245 k-points): 23 s on 4 vCPUs (Intel Xeon)."]}}